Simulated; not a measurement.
{"formula": "ScNi2Cu", "space_group": "I4/mmm", "property": "Bader charges", "method": {"name": "r²SCAN, with Bader's analysis of the density", "program": "our DFT code", "known_error": "In our tests on over 100 crystals, our DFT code's and VASP's mean charges of an element differed by 0.01 e in the median, and by about 0.3 e at most, in perchlorates, where our DFT code's match a calculation with all the electrons."}, "notes": ["A Bader charge is not an oxidation state: in a salt it's usually smaller, and in an alloy it also counts how the atoms share the space.", "Our own script averages the atoms' charges, and gives any maximum of the density on a bond between two like atoms of a non-metal or metalloid to those atoms.", "Electrons between the atoms, as in an electride, count as an atom's unless the density has a maximum there."], "structure": {"cell": {"a": 3.853, "c": 6.923}, "sites": [["Sc", "2a", 0, 0, 0], ["Ni", "4d", 0, 0.5, 0.25], ["Cu", "2b", 0, 0, 0.5]], "relaxed_in": "r²SCAN", "starting_structure": "a calculated one from the Alexandria database"}, "values": {"mean_charges_e": {"Sc": 1.51, "Ni": -0.58, "Cu": -0.35}, "mean_basin_volumes_Å3": {"Sc": 9.6, "Ni": 14.2, "Cu": 13.4}}, "ground_state": {"method": "r²SCAN", "program": "our DFT code", "energy_above_hull_meV_per_atom": 82, "magnetic_order": "none"}, "run_times": {"this_property": ["Our DFT code, r²SCAN single point with Bader charges (4 atoms, 4,500 k-points): 33 s on 4 vCPUs (Intel Xeon)."]}}